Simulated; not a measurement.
{"formula": "AgAuF6", "space_group": "R-3", "property": "infrared spectrum", "method": {"name": "r²SCAN, from the harmonic vibrations at Γ and the Born charges", "program": "dft", "known_error": "In our tests of r²SCAN on 200 measured infrared and Raman lines of 41 crystals, half of the frequencies were within 1.6% and nine in ten within 7%, soft ones worst, but no intensity was compared with a measurement."}, "notes": ["By symmetry, the optical modes are 3Ag + 3Eg, seen in Raman spectra alone; and 4Au + 4Eu, seen in infrared spectra alone.", "Only a few kinds of bond are examined in naming a mode's motion, so it may also stretch others.", "The lines are at their harmonic, transverse frequencies. Stability away from Γ wasn't calculated. Intensities are areas, averaged over directions and for a mole of the formula as it's written. A relative one has the largest as 100, and is null where symmetry forbids the line. Brackets give the direction of the field that is absorbed. Only the main shares of the kinetic energy are given.", "The values leave out spin–orbit coupling.", "The remaining notes are on the crystal's structure and ground state.", "r²SCAN puts Cu's and Ag's filled d levels too high, so such a compound's gap is typically 1 to 2 eV too narrow, and can close."], "values": {"infrared_active_lines": 8, "strongest_line_cm-1": 580, "its_intensity_km_per_mol": 589, "total_intensity_km_per_mol": 1515, "highest_polar_longitudinal_frequency_cm-1": 590, "lines": [{"frequency_cm-1": 45, "symmetry": "Eg", "relative_intensity": null, "raman_active": true, "kinetic_energy": "F 100%", "motion": "turns AuF₆ groups"}, {"frequency_cm-1": 94, "symmetry": "Ag", "relative_intensity": null, "raman_active": true, "kinetic_energy": "F 100%", "motion": "turns AuF₆ groups"}, {"frequency_cm-1": 143, "symmetry": "Eu (⊥ c)", "relative_intensity": 20, "raman_active": false, "kinetic_energy": "Ag 66%, F 21%"}, {"frequency_cm-1": 148, "symmetry": "Au (∥ c)", "relative_intensity": 6, "raman_active": false, "kinetic_energy": "Ag 59%, F 30%"}, {"frequency_cm-1": 182, "symmetry": "Ag", "relative_intensity": null, "raman_active": true, "kinetic_energy": "F 100%", "motion": "bends AuF₆ groups"}, {"frequency_cm-1": 183, "symmetry": "Eg", "relative_intensity": null, "raman_active": true, "kinetic_energy": "F 100%", "motion": "bends AuF₆ groups"}, {"frequency_cm-1": 200, "symmetry": "Eu (⊥ c)", "relative_intensity": 8, "raman_active": false, "kinetic_energy": "F 98%", "motion": "bends AuF₆ groups"}, {"frequency_cm-1": 207, "symmetry": "Au (∥ c)", "relative_intensity": 22, "raman_active": false, "kinetic_energy": "F 91%", "motion": "bends AuF₆ groups"}, {"frequency_cm-1": 244, "symmetry": "Au (∥ c)", "relative_intensity": 7, "raman_active": false, "kinetic_energy": "F 67%, Au 27%", "motion": "bends AuF₆ groups"}, {"frequency_cm-1": 248, "symmetry": "Eu (⊥ c)", "relative_intensity": 44, "raman_active": false, "kinetic_energy": "F 68%, Au 25%", "motion": "bends AuF₆ groups"}, {"frequency_cm-1": 433, "symmetry": "Eg", "relative_intensity": null, "raman_active": true, "kinetic_energy": "F 100%", "motion": "stretches Au–F antisymmetrically"}, {"frequency_cm-1": 461, "symmetry": "Ag", "relative_intensity": null, "raman_active": true, "kinetic_energy": "F 100%", "motion": "stretches Au–F symmetrically"}, {"frequency_cm-1": 580, "symmetry": "Eu (⊥ c)", "relative_intensity": 100, "raman_active": false, "kinetic_energy": "F 86%", "motion": "stretches Au–F antisymmetrically"}, {"frequency_cm-1": 582, "symmetry": "Au (∥ c)", "relative_intensity": 50, "raman_active": false, "kinetic_energy": "F 85%", "motion": "stretches Au–F antisymmetrically"}]}, "structure": {"cell": {"a": 5.664, "c": 14.55}, "sites": [["Ag", "3a", 0, 0, 0], ["Au", "3b", 0, 0, 0.5], ["F", "18f", 0.023, 0.4284, 0.2445]], "relaxed_in": "r²SCAN", "starting_structure": "a calculated one from the Alexandria database"}, "ground_state": {"method": "r²SCAN", "program": "dft", "energy_above_hull_meV_per_atom": 0, "magnetic_order": "none"}, "notes_on_the_results": {"notes": ["The Born charges, as means over directions and each element's atoms, are 0.33 for Ag, 3.28 for Au and −0.60 for F. A line's dipole needn't follow from the mean Born charges, since their principal values run from −1.68 to 0.12 for F."]}, "run_times": {"this_property": ["r²SCAN DFPT Γ-point phonons, permittivity and Born charges with their ground state (8 atoms, 196 k-points, 12×12×12 k-mesh for the density and further k-points of its own for the field's response): 2.0 min on 16 vCPUs (AMD EPYC)."]}}